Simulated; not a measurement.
{"formula": "BaYMn2O5", "space_group": "P4/nmm", "property": "electric field gradients and quadrupole couplings", "method": {"name": "r²SCAN+U (U = 1.7 eV on Mn)", "program": "dft", "known_error": "In our tests on 74 crystals, none a known magnet or with a U, 83 quadrupole couplings lay typically 10% from the measured ones, but small ones can be far off, and in four salts with nearly degenerate d orbitals Fe's Mössbauer splittings were mostly 1.6 to 3 times too large."}, "notes": ["The gradients are for atoms at rest. Vzz is the tensor's principal value of largest size. A coupling is the size of eQVzz/h, for the isotope's tabulated quadrupole moment Q (Stone, IAEA, INDC(NDS)-0833, 2021). A site's number counts its element's sites in the structure's order.", "The gradients are those of the magnetic state, whose order, uneven filling of the orbitals or slight distortion can give a site a gradient or an asymmetry that the structure's symmetry forbids. Where it makes a site's atoms differ, the largest is given. An NQR line leaves out the hyperfine field of that order, which would split it.", "The remaining notes are on the crystal's structure and ground state.", "r²SCAN+U can choose the wrong magnetic order, or give one to a crystal that really has none."], "caution": "Some of these results are doubtful; see the notes after them.", "structure": {"origin_choice": 2, "cell": {"a": 5.564, "c": 7.611}, "sites": [["Ba", "2a", 0.75, 0.25, 0], ["Y", "2b", 0.75, 0.25, 0.5], ["Mn", "2c", 0.25, 0.25, 0.2604], ["Mn", "2c", 0.25, 0.25, 0.7253], ["O", "2c", 0.25, 0.25, 0.9952], ["O", "8j", 0.0063, 0.0063, 0.6841]], "relaxed_in": "r²SCAN+U (U = 1.7 eV on Mn)", "starting_structure": "a measured one from the Crystallography Open Database"}, "values": {"sites": {"Ba": {"Vzz_1e21_V_per_m2": 11.1, "asymmetry": 0.0, "isotope": "137Ba", "quadrupole_coupling_size_MHz": 63.5, "highest_NQR_line_MHz": 31.7}, "Y": {"Vzz_1e21_V_per_m2": -0.04}, "Mn1": {"Vzz_1e21_V_per_m2": 2.68, "asymmetry": 0.0, "Vzz_axis": "along c (towards a neighbouring O)", "isotope": "55Mn", "quadrupole_coupling_size_MHz": 21.4, "highest_NQR_line_MHz": 6.41}, "Mn2": {"Vzz_1e21_V_per_m2": -0.6, "asymmetry": 0.0, "Vzz_axis": "along c (towards a neighbouring O)", "isotope": "55Mn", "quadrupole_coupling_size_MHz": 4.77, "highest_NQR_line_MHz": 1.43}, "O1": {"Vzz_1e21_V_per_m2": 3.96, "asymmetry": 0.0, "isotope": "17O", "quadrupole_coupling_size_MHz": 2.45, "highest_NQR_line_MHz": 0.735}, "O2": {"Vzz_1e21_V_per_m2": 5.92, "asymmetry": 0.19, "isotope": "17O", "quadrupole_coupling_size_MHz": 3.67, "highest_NQR_line_MHz": 1.09}}}, "ground_state": {"method": "r²SCAN+U", "program": "dft", "energy_above_hull_meV_per_atom": 0, "magnetic_order": "antiferromagnetic", "kind_of_order_is_decided_in_this_method": false}, "notes_on_the_results": {"notes": ["By Löwdin's projections, Mn1's d orbitals hold 5.23 electrons, and dxy + dx²−y² − (dxz + dyz)/2 − dz² is −0.03, with z along the axis of Vzz; Mn2's d orbitals hold 5.12 electrons, and dxy + dx²−y² − (dxz + dyz)/2 − dz² is −0.32, with z along the axis of Vzz. These counts move charge from anions to cations, so they compare only between sites with like neighbours, and to about 0.03 electron. A positive imbalance makes Vzz more positive, but uneven p orbitals, which aren't counted, often outweigh it.", "At Ba, Y, O1 and O2, a coarser mesh of k-points may change the gradient by up to a quarter, or by 0.04 × 10²¹ V/m² where it is small.", "At Y the asymmetry comes out as 0.00. Only Vzz is given as a value, and it shows only that the gradient is near zero, since in a metal so small a one may be mostly the k-mesh's noise.", "The remaining notes are on the crystal's structure and ground state.", "The Mn ions lie on a symmetry axis and, by a rough count from the net moment, may have their d level partly filled, and no run started from a Jahn–Teller distortion that alternates from ion to ion. So r²SCAN+U could have missed a gap that needs such a distortion, or an order of the orbitals or charges.", "The electrons with a U may settle in several states, and this is the lowest that a search found in this cell.", "The crystal comes out as a metal with its U, which suits insulators: a U favours moments, and an order of charges or orbitals that would open a gap can be missed."]}, "run_times": {"this_property": ["r²SCAN+U single point with electric field gradients, 2 runs (18 atoms, spin-polarised): 42 s (392 k-points) and 56 s (768 k-points) on 16 vCPUs (AMD EPYC).", "r²SCAN+U single point (18 atoms, 392 k-points, spin-polarised): 45 s on 16 vCPUs (AMD EPYC).", "Together these used 38 vCPU-minutes."]}}